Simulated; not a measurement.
{"series": "CH3C(O)CC(CH)O* + O* → CH2C(O)CC(CH)O* + OH*, on the clean faces of conductors", "what_changes": "the face", "about": "These values are gathered from the members' own records, and the series may have further members that aren't given here. A pair of members is compared in the methods that have both. The methods disagree on it if two put it in opposite orders, each by more than any stated margin, and it's otherwise too close to tell if one is within that margin. Signs are counted likewise. A percentage is null where the mean size is within the margin. Agreement between methods doesn't show that they're right.", "quantities": [{"quantity": "the reaction's energy, in eV", "methods_and_checks": ["Plane-wave PAW DFT. rev-vdW-DF2 made the structures and vibrations, from starts that learned potentials proposed, and r²SCAN+rVV10, optB88-vdW and RPBE are single points on those structures. optB88-vdW is close kin to rev-vdW-DF2, so their agreement shows little, and RPBE has no dispersion, so it binds large fragments too weakly. A star marks what is adsorbed. Each fragment is alone in its cell on a clean face, where a film that grows is crowded and rough. Energies are electronic, with no zero-point energy unless they say so. Against 9 binding energies of H, O and small molecules on Ru, Rh and Ir, derived from measurements, the mean absolute error was 0.33 eV (29% of the mean size) in rev-vdW-DF2, 0.49 (43%) in r²SCAN+rVV10, 0.33 (29%) in optB88-vdW and 0.29 (25%) in RPBE. In rev-vdW-DF2, all of them were too strong. RPBE's error is mostly that of NH₃ and two alkanes, which it binds too weakly or not at all. In rev-vdW-DF2, 7 differences between them of over 0.2 eV (0.61 on average) were 25% off, and 100% had the right sign. So rev-vdW-DF2 missed our pass mark (0.2 eV and 25%, with differences under 50% off and 85% right in sign). Trends between faces are barely tested. No measured case had a halogen, a precursor or a large ligand, or was on Mo or a compound."], "members": [{"member": "Ir(211)", "rev-vdW-DF2": -0.15, "r²SCAN+rVV10": -0.17, "optB88-vdW": -0.14, "RPBE": -0.13}, {"member": "Mo(110)", "rev-vdW-DF2": 1.13, "r²SCAN+rVV10": 1.1, "optB88-vdW": 1.19, "RPBE": 1.29}], "agreement": {"margin": 0.05, "all methods but RPBE": {"on_each_member's_sign": {"agree": 2, "disagree": 0}, "on_each_pair's_order": {"agree": 1, "disagree": 0}}, "all methods": {"on_each_member's_sign": {"agree": 2, "disagree": 0}, "on_each_pair's_order": {"agree": 1, "disagree": 0}}, "r²SCAN+rVV10 against rev-vdW-DF2": {"on_each_member's_sign": {"agree": 2, "disagree": 0}, "on_each_pair's_order": {"agree": 1, "disagree": 0}, "mean_difference": -0.025, "mean_absolute_difference_as_percent_of_the_mean_size": 3.9, "mean_absolute_difference_in_changes_between_members_as_percent_of_their_mean_size": 0.8}, "optB88-vdW against rev-vdW-DF2": {"on_each_member's_sign": {"agree": 2, "disagree": 0}, "on_each_pair's_order": {"agree": 1, "disagree": 0}, "mean_difference": 0.035, "mean_absolute_difference_as_percent_of_the_mean_size": 5.5, "mean_absolute_difference_in_changes_between_members_as_percent_of_their_mean_size": 3.9}, "RPBE against rev-vdW-DF2": {"on_each_member's_sign": {"agree": 2, "disagree": 0}, "on_each_pair's_order": {"agree": 1, "disagree": 0}, "mean_difference": 0.09, "mean_absolute_difference_as_percent_of_the_mean_size": 14.1, "mean_absolute_difference_in_changes_between_members_as_percent_of_their_mean_size": 10.9}}}, {"quantity": "the barrier, as the rise from the reactants to the highest of them, the top and the products, in eV", "methods_and_checks": ["Plane-wave PAW DFT. rev-vdW-DF2 made the structures and vibrations, from starts that learned potentials proposed, and r²SCAN+rVV10, optB88-vdW and RPBE are single points on those structures. optB88-vdW is close kin to rev-vdW-DF2, so their agreement shows little, and RPBE has no dispersion, so it binds large fragments too weakly. A star marks what is adsorbed. Each fragment is alone in its cell on a clean face, where a film that grows is crowded and rough. Energies are electronic, with no zero-point energy unless they say so. Against 15 barriers of small molecules on Ru, Rh, Ir and NiAl, derived from measurements (three are those of functionals that match molecular beams, one of them RPBE), the mean absolute error was 0.41 eV (46% of the mean size) in rev-vdW-DF2, 0.50 (55%) in r²SCAN+rVV10, 0.35 (39%) in optB88-vdW and 0.16 (18%) in RPBE. On average rev-vdW-DF2 put the 7 from the gas 0.56 eV (77%) too low, the 5 splittings on the surface 0.29 eV (31%) too low and the 3 recombinations 0.28 eV (22%) too high. In rev-vdW-DF2, 29 differences between them of over 0.2 eV (0.87 on average) were 58% off, and 86% had the right sign. So rev-vdW-DF2 missed our pass mark (0.2 eV and 25%, with differences under 50% off and 85% right in sign). RPBE met it. Trends between faces are barely tested. No measured case had a halogen, a precursor or a large ligand, or was on Mo or a silicide."], "members": [{"member": "Ir(211)", "rev-vdW-DF2": 1.26, "r²SCAN+rVV10": 1.36, "optB88-vdW": 1.32, "RPBE": 1.34}, {"member": "Mo(110)", "rev-vdW-DF2": 1.58, "r²SCAN+rVV10": 1.66, "optB88-vdW": 1.61, "RPBE": 1.61}], "agreement": {"margin": 0.05, "all methods but RPBE": {"on_each_member's_sign": {"agree": 2, "disagree": 0}, "on_each_pair's_order": {"agree": 1, "disagree": 0}}, "all methods": {"on_each_member's_sign": {"agree": 2, "disagree": 0}, "on_each_pair's_order": {"agree": 1, "disagree": 0}}, "r²SCAN+rVV10 against rev-vdW-DF2": {"on_each_member's_sign": {"agree": 2, "disagree": 0}, "on_each_pair's_order": {"agree": 1, "disagree": 0}, "mean_difference": 0.09, "mean_absolute_difference_as_percent_of_the_mean_size": 6.3, "mean_absolute_difference_in_changes_between_members_as_percent_of_their_mean_size": 6.3}, "optB88-vdW against rev-vdW-DF2": {"on_each_member's_sign": {"agree": 2, "disagree": 0}, "on_each_pair's_order": {"agree": 1, "disagree": 0}, "mean_difference": 0.045, "mean_absolute_difference_as_percent_of_the_mean_size": 3.2, "mean_absolute_difference_in_changes_between_members_as_percent_of_their_mean_size": 9.4}, "RPBE against rev-vdW-DF2": {"on_each_member's_sign": {"agree": 2, "disagree": 0}, "on_each_pair's_order": {"agree": 1, "disagree": 0}, "mean_difference": 0.055, "mean_absolute_difference_as_percent_of_the_mean_size": 3.9, "mean_absolute_difference_in_changes_between_members_as_percent_of_their_mean_size": 15.6}}}]}